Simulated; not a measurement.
{"formula": "MgAl2(AsO4)2(OH)2·8H2O", "space_group": "P-1", "property": "Bader charges", "method": {"name": "r²SCAN, with Bader's analysis of the density", "program": "our DFT code", "known_error": "In our tests on over 100 crystals, our DFT code's and VASP's mean charges of an element differed by 0.01 e in the median, and by about 0.3 e at most, in perchlorates, where our DFT code's match a calculation with all the electrons."}, "notes": ["Sites are numbered by element in the order of the structure's list, and are given only where an element's atoms differ by 0.05 e or more.", "A Bader charge is not an oxidation state: in a salt it's usually smaller, and in an alloy it also counts how the atoms share the space.", "Our own script averages the atoms' charges, and gives any maximum of the density on a bond between two like atoms of a non-metal or metalloid to those atoms.", "The remaining notes are on the crystal's structure and ground state.", "The gap in r²SCAN is typically 20 to 30% too narrow, by our tests."], "values": {"mean_charges_e": {"Mg": 1.78, "Al": 2.61, "H": 0.63, "As": 2.86, "O": -1.34}, "charges_of_unlike_sites_e": {"O1": -1.23, "O2": -1.31, "O3": -1.36, "O4": -1.35, "O5": -1.27, "O6": -1.36, "O7": -1.32, "O8": -1.48, "O9": -1.35}, "mean_basin_volumes_Å3": {"Mg": 4.7, "Al": 3.2, "H": 1.8, "As": 7.6, "O": 16.0}}, "structure": {"cell": {"a": 5.381, "b": 6.982, "c": 10.35, "alpha": 97.6, "beta": 101.93, "gamma": 110.14}, "sites": [["Mg", "1a", 0, 0, 0], ["Al", "1f", 0.5, 0, 0.5], ["Al", "1h", 0.5, 0.5, 0.5], ["H", "2i", 0.0628, 0.585, 0.2588], ["H", "2i", 0.0933, 0.6492, 0.8193], ["H", "2i", 0.183, 0.671, 0.5124], ["H", "2i", 0.1927, 0.3955, 0.9492], ["H", "2i", 0.3147, 0.9426, 0.2046], ["H", "2i", 0.3141, 0.4046, 0.1014], ["H", "2i", 0.3403, 0.5037, 0.722], ["H", "2i", 0.4158, 0.3127, 0.6751], ["H", "2i", 0.4743, 0.9974, 0.8804], ["As", "2i", 0.0169, 0.9268, 0.6664], ["O", "2i", 0.1055, 0.5103, 0.8069], ["O", "2i", 0.1033, 0.9052, 0.828], ["O", "2i", 0.1295, 0.3134, 0.4366], ["O", "2i", 0.1876, 0.9356, 0.3496], ["O", "2i", 0.2441, 0.3139, 0.0121], ["O", "2i", 0.3095, 0.061, 0.6272], ["O", "2i", 0.329, 0.9547, 0.113], ["O", "2i", 0.3731, 0.7157, 0.5085], ["O", "2i", 0.4808, 0.4686, 0.6866]], "relaxed_in": "r²SCAN", "starting_structure": "a measured one from the Crystallography Open Database"}, "ground_state": {"method": "r²SCAN", "program": "our DFT code", "energy_above_hull_meV_per_atom": 0, "magnetic_order": "none"}, "run_times": {"this_property": ["Our DFT code, r²SCAN single point with Bader charges (41 atoms, 126 k-points): 17 s on 16 vCPUs (AMD EPYC)."]}}